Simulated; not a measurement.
{"formula": "RbAgTiF6", "space_group": "P312", "property": "spin–orbit splittings at the band edges", "method": {"name": "r²SCAN with spin–orbit coupling", "program": "dft", "known_error": "In our tests on 11 semiconductors with no atom heavier than tellurium, r²SCAN's split-off energies were typically 5% under the measured ones (in Carrier and Wei, arXiv:cond-mat/0403409), while its gaps are usually too narrow, and its spin splittings have had only one test against measurement (Sakano et al., arXiv:1205.3005)."}, "notes": ["The bands, and so the gap, were made self-consistent with spin–orbit coupling, with no atom moved.", "Coordinates of k are in the reciprocal axes of the conventional cell.", "The remaining notes are on the crystal's structure and ground state.", "r²SCAN puts Cu's and Ag's filled d levels too high, so such a compound's gap is typically 1 to 2 eV too narrow, and can close."], "values": {"r²SCAN_gap_without_the_coupling_eV": 2.99, "r²SCAN_gap_with_the_coupling_eV": 2.87, "valence_top_at": "near k = (0, 0, 0.42)", "conduction_bottom_at": "Γ", "valence_spin_splitting_meV": 2, "valence_spin_splitting_coefficient_α_eV_Å": "under 0.05", "conduction_spin_splitting_meV": 0, "conduction_spin_splitting_coefficient_α_eV_Å": "under 0.05"}, "structure": {"cell": {"a": 5.962, "c": 5.478}, "sites": [["Rb", "1a", 0, 0, 0], ["Ag", "1d", "1/3", "2/3", 0.5], ["Ti", "1f", "2/3", "1/3", 0.5], ["F", "6l", 0.4134, 0.0693, 0.6951]], "relaxed_in": "r²SCAN", "starting_structure": "a calculated one from the Alexandria database"}, "ground_state": {"method": "r²SCAN", "program": "dft", "energy_above_hull_meV_per_atom": 33, "magnetic_order": "none"}, "notes_on_the_results": {"notes": ["Without the coupling, the conduction edge at Γ has three levels within 146 meV. With it, the second pair of levels there lies 137 meV higher than the first, and the third 160 meV higher. The closest fit to one threefold level has a split-off energy of 34 meV. That doesn't count as a value, since unrelated levels can fit so small an energy by chance.", "Without the coupling, the valence edge isn't a threefold level that lies clear of the other bands, so it gets no split-off energy.", "Spins at the valence edge: the band's two branches lie 2.1 meV apart. The edge lies 0.096 Å⁻¹ from A, where time reversal makes them meet, and under 1 meV higher than the band there. Near A they have no splitting that is linear in k, or one with a coefficient under 0.05 eV Å. The fit gives about 0.011, which is too small to be resolved here.", "Spins at the conduction edge: the band's two branches lie within 1 meV of each other. Near Γ they have no splitting that is linear in k, or one with a coefficient under 0.05 eV Å. The fit gives about 0.027, which is too small to be resolved here.", "The remaining notes are on the crystal's structure and ground state.", "The crystal's relaxation began in space group C2 with 9 atoms in the primitive cell, and ended within 0.03 Å of the higher symmetry of space group P312."]}, "run_times": {"this_property": ["r²SCAN+SOC single point with band energies (9 atoms, 64 k-points, with a search for the band edges over many further k-points): 37 s on 16 vCPUs (Intel Xeon)."]}}